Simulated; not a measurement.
{"formula": "Gd3SbO7", "space_group": "Cmcm", "property": "phonon spectrum", "method": {"name": "harmonic phonons by finite displacements in r²SCAN", "program": "The DFT code for the forces and phonopy 4.13 for the interpolation, with our own scripts for the force constants and sums", "known_error": "In our tests of r²SCAN on magnetic insulators, mostly with a U, the highest optical frequency at Γ, without any longitudinal shift, was typically 1% from the measured one and at worst 35% (17 crystals), and the entropy, which lacks the spins' part, up to 22% too low (4)."}, "notes": ["The force constants are from frozen waves at 6 distinct wavevectors, on a superlattice that is at least 13 Å across.", "Its magnetic state has less symmetry than its space group, as has any distortion that comes with it, which can split modes, and where it makes two kinds of one named point, the softer is listed.", "The LO–TO splitting is from Born charges and ε∞ found by perturbation theory with PBEsol, on the crystal as relaxed in PBEsol, so the longitudinal modes and the highest frequency are less sure than the rest.", "The sums over the modes are given whether or not the crystal survives to each temperature, and leave out anharmonicity, thermal expansion and the spins' part.", "An instability between the calculated wavevectors could be missed, as could a weak one to a uniform strain.", "The Debye temperature is that of a Debye spectrum with the same mean frequency, and can lie far from the usual one, which rests on the sound waves.", "The dispersion's lines are in the reciprocal axes of the conventional cell, and run from Γ up to the wave that doubles the primitive cell. A point with * is interpolated, which is least sure for the lowest branches, and can make a real mode imaginary. At ζ = 0 the longitudinal modes have their shift for that direction.", "Wavevectors q are in the reciprocal axes of the conventional cell. After ≡ comes the shortest equivalent one.", "The values leave out spin–orbit coupling.", "The remaining notes are on the crystal's structure and ground state.", "The gap in r²SCAN is typically 20 to 30% too narrow, by our tests.", "r²SCAN can choose the wrong magnetic order, or give one to a crystal that really has none."], "caution": "The crystal's structure or ground state is in some doubt; see the notes after the results.", "values": {"has_imaginary_modes": false, "highest_frequency_cm-1": 770, "optical_frequencies_at_gamma_cm-1": [38, 39, 88, 90, 92, 99, 121, 122, 128, 131, 133, 149, 158, 162, 162, 168, 174, 175, 177, 182, 187, 217, 235, 238, 261, 262, 279, 282, 291, 294, 312, 321, 323, 335, 339, 353, 353, 354, 369, 372, 374, 376, 391, 416, 440, 444, 451, 455, 462, 483, 498, 516, 529, 582, 587, 609, 627, 634, 652, 660, 708, 713, 770], "frequencies_at_zone_boundary_cm-1": {"q = (1, 0, 0) ≡ (0, 1, 0)": [32, 53, 54, 77, 91, 96, 96, 99, 100, 112, 118, 125, 128, 131, 132, 137, 146, 159, 168, 174, 181, 183, 188, 199, 217, 234, 243, 271, 276, 285, 288, 289, 295, 305, 331, 332, 343, 346, 360, 362, 363, 367, 374, 374, 388, 397, 403, 421, 427, 443, 478, 494, 500, 502, 532, 533, 548, 587, 607, 608, 658, 696, 703, 711, 717, 765], "q = (0, 0, 1/2)": [39, 39, 74, 74, 74, 74, 105, 105, 117, 117, 121, 121, 124, 124, 148, 148, 161, 161, 172, 172, 176, 176, 204, 204, 209, 209, 254, 254, 256, 256, 292, 292, 335, 335, 335, 335, 336, 336, 355, 355, 360, 360, 386, 386, 393, 393, 428, 428, 451, 451, 494, 494, 495, 495, 509, 509, 618, 618, 625, 625, 651, 651, 653, 653, 764, 764], "q = (1, 0, 1/2) ≡ (0, 1, 1/2)": [39, 39, 86, 86, 95, 95, 102, 102, 103, 103, 122, 122, 136, 136, 137, 137, 142, 142, 179, 179, 194, 194, 197, 197, 216, 216, 247, 247, 266, 266, 289, 289, 314, 314, 331, 331, 332, 332, 356, 356, 372, 372, 390, 390, 395, 395, 414, 414, 421, 421, 490, 490, 506, 506, 512, 512, 582, 582, 630, 630, 655, 655, 683, 683, 761, 761], "q = (1/2, 1/2, 0)": [53, 55, 63, 74, 75, 76, 89, 110, 112, 113, 114, 123, 125, 132, 135, 141, 153, 155, 155, 166, 173, 190, 198, 199, 211, 246, 250, 263, 280, 284, 293, 293, 298, 300, 302, 331, 338, 343, 353, 364, 366, 367, 373, 384, 397, 406, 415, 424, 426, 446, 474, 494, 497, 511, 538, 539, 566, 590, 600, 639, 644, 653, 709, 713, 715, 767], "q = (1/2, 1/2, 1/2)": [59, 59, 75, 75, 92, 92, 95, 95, 104, 104, 122, 122, 134, 134, 145, 145, 154, 154, 167, 167, 184, 184, 198, 198, 206, 206, 258, 258, 272, 272, 292, 292, 311, 311, 324, 324, 329, 329, 361, 361, 369, 369, 391, 391, 396, 396, 417, 417, 428, 428, 488, 488, 509, 509, 521, 521, 595, 595, 632, 632, 643, 643, 679, 679, 761, 761]}, "dispersion_cm-1": {"(ζ, 0, 0)": {"ζ = 0": [0, 0, 0, 38, 67, 88, 90, 92, 99, 121, 122, 131, 132, 133, 149, 158, 162, 168, 174, 175, 177, 182, 187, 199, 217, 235, 238, 261, 262, 279, 284, 291, 294, 312, 321, 323, 335, 353, 353, 354, 354, 369, 372, 376, 391, 416, 440, 441, 444, 455, 462, 483, 487, 498, 529, 551, 582, 587, 609, 627, 634, 660, 695, 708, 713, 770], "ζ = 1/2*": [52, 61, 68, 69, 70, 81, 91, 104, 108, 114, 115, 118, 125, 135, 140, 140, 148, 150, 161, 175, 180, 185, 196, 199, 210, 245, 254, 262, 270, 274, 278, 296, 298, 318, 328, 329, 338, 344, 349, 360, 363, 366, 369, 371, 404, 413, 419, 420, 430, 444, 474, 488, 493, 512, 535, 547, 564, 590, 600, 616, 653, 680, 699, 711, 715, 767], "ζ = 1": [32, 53, 54, 77, 91, 96, 96, 99, 100, 112, 118, 125, 128, 131, 132, 137, 146, 159, 168, 174, 181, 183, 188, 199, 217, 234, 243, 271, 276, 285, 288, 289, 295, 305, 331, 332, 343, 346, 360, 362, 363, 367, 374, 374, 388, 397, 403, 421, 427, 443, 478, 494, 500, 502, 532, 533, 548, 587, 607, 608, 658, 696, 703, 711, 717, 765]}, "(0, ζ, 0)": {"ζ = 0": [0, 0, 0, 38, 39, 88, 90, 96, 99, 121, 122, 128, 131, 133, 149, 158, 162, 162, 174, 174, 175, 177, 182, 198, 219, 235, 238, 262, 262, 282, 290, 291, 312, 321, 323, 335, 339, 353, 353, 354, 367, 369, 372, 374, 376, 391, 440, 441, 451, 455, 462, 469, 483, 516, 529, 531, 582, 587, 609, 634, 652, 660, 687, 708, 713, 770], "ζ = 1/2*": [35, 39, 54, 59, 87, 89, 91, 92, 101, 115, 115, 120, 125, 141, 141, 143, 147, 148, 152, 181, 183, 185, 195, 203, 214, 235, 252, 257, 277, 279, 287, 300, 302, 310, 330, 335, 345, 345, 355, 358, 361, 364, 369, 370, 387, 400, 426, 426, 442, 442, 471, 480, 493, 520, 525, 534, 565, 584, 608, 619, 649, 691, 691, 710, 715, 768], "ζ = 1": [32, 53, 54, 77, 91, 96, 96, 99, 100, 112, 118, 125, 128, 131, 132, 137, 146, 159, 168, 174, 181, 183, 188, 199, 217, 234, 243, 271, 276, 285, 288, 289, 295, 305, 331, 332, 343, 346, 360, 362, 363, 367, 374, 374, 388, 397, 403, 421, 427, 443, 478, 494, 500, 502, 532, 533, 548, 587, 607, 608, 658, 696, 703, 711, 717, 765]}, "(0, 0, ζ)": {"ζ = 0": [0, 0, 0, 38, 39, 90, 90, 92, 99, 121, 122, 128, 131, 133, 152, 158, 162, 162, 168, 174, 175, 177, 182, 187, 217, 235, 244, 261, 279, 282, 291, 294, 312, 316, 321, 323, 339, 339, 353, 353, 369, 372, 374, 376, 391, 416, 440, 444, 451, 455, 462, 483, 491, 498, 516, 529, 587, 609, 618, 627, 634, 652, 660, 708, 732, 770], "ζ = 1/4*": [31, 39, 40, 47, 66, 92, 94, 96, 99, 115, 122, 126, 130, 130, 156, 160, 161, 164, 167, 173, 174, 175, 183, 189, 214, 239, 244, 245, 274, 275, 285, 297, 319, 325, 327, 330, 338, 345, 351, 354, 364, 367, 378, 379, 390, 415, 426, 435, 450, 454, 482, 486, 494, 500, 507, 523, 599, 621, 621, 627, 631, 652, 657, 685, 748, 770], "ζ = 1/2": [39, 39, 74, 74, 74, 74, 105, 105, 117, 117, 121, 121, 124, 124, 148, 148, 161, 161, 172, 172, 176, 176, 204, 204, 209, 209, 254, 254, 256, 256, 292, 292, 335, 335, 335, 335, 336, 336, 355, 355, 360, 360, 386, 386, 393, 393, 428, 428, 451, 451, 494, 494, 495, 495, 509, 509, 618, 618, 625, 625, 651, 651, 653, 653, 764, 764]}}, "density_of_states": {"bin_width_cm-1": 40, "percent_of_modes": [1, 6, 10, 11, 9, 3, 6, 7, 8, 8, 6, 2, 6, 2, 2, 4, 4, 2, 1, 2]}, "mean_frequency_cm-1": 324, "mean_frequency_by_element_cm-1": {"Gd": 132, "Sb": 247, "O": 417}, "debye_temperature_of_the_mean_frequency_K": 622, "widest_gap_cm-1": 7, "branch_groups": [{"branches": 50, "range_cm-1": [0, 455], "kinetic_energy_percent": {"O": 53, "Gd": 36, "Sb": 11}}, {"branches": 16, "range_cm-1": [462, 770], "kinetic_energy_percent": {"O": 96}}], "zero_point_energy_meV_per_atom": 60.3, "vibrational_free_energy_meV_per_atom": {"50 K": 60, "100 K": 58, "200 K": 47, "298 K": 28, "600 K": -68, "1000 K": -251}, "vibrational_entropy_J_per_K_mol_atoms": {"50 K": 1.9, "100 K": 6.3, "200 K": 15.0, "298 K": 22.2, "600 K": 37.5, "1000 K": 49.7}, "isochoric_heat_capacity_J_per_K_mol_atoms": {"50 K": 3.9, "100 K": 9.1, "200 K": 16.2, "298 K": 19.8, "600 K": 23.4, "1000 K": 24.3}, "isochoric_specific_heat_at_298_K_J_per_g_K": 0.309, "mean_on_site_force_constant_N_per_m": {"Gd": 208, "Sb": 589, "O": 191}, "rms_displacement_along_one_axis_at_298_K_Å": {"Gd": 0.074, "Sb": 0.051, "O": 0.085}, "rms_displacement_along_one_axis_at_0_K_Å": {"Gd": 0.032, "Sb": 0.028, "O": 0.057}, "rms_displacement_by_axis_at_298_K_Å": {"Gd": {"a": 0.089, "b": 0.067, "c": 0.064}, "Sb": {"a": 0.054, "b": 0.05, "c": 0.048}, "O": {"a": 0.094, "b": 0.084, "c": 0.076}}}, "structure": {"cell": {"a": 7.505, "b": 10.64, "c": 7.556}, "sites": [["Gd", "4a", 0, 0, 0], ["Gd", "8g", 0.2343, 0.2659, 0.25], ["Sb", "4b", 0, 0.5, 0], ["O", "4c", 0, 0.1364, 0.25], ["O", "4c", 0, 0.4351, 0.25], ["O", "4c", 0, 0.8706, 0.25], ["O", "16h", 0.1939, 0.3765, 0.5296]], "relaxed_in": "r²SCAN", "starting_structure": "a calculated one from the Materials Project"}, "ground_state": {"method": "r²SCAN", "program": "dft", "energy_above_hull_meV_per_atom": 0, "magnetic_order": "antiferromagnetic", "kind_of_order_is_decided_in_this_method": false}, "notes_on_the_results": {"notes": ["The optical frequencies at Γ are without the shift of the longitudinal modes, which takes none above the highest.", "The zone's boundary is listed only where a wave doubles the cell. The softest mode there has 95% of its kinetic energy on Gd, and moves the atoms mostly along a. Gd moves furthest.", "The forces are those of its calculated antiferromagnetic order at 0 K.", "The remaining notes are on the crystal's structure and ground state.", "The magnetic order is undecided, since the lowest states are too close to rank with confidence."]}, "run_times": {"this_property": ["r²SCAN single point, 158 runs (spin-polarised): from 22 s (22 atoms, 4×4×4 k-mesh) to 96 s (44 atoms, 32 k-points) on 16 vCPUs (AMD EPYC), summing to 2.7 h.", "PBEsol single point, 2 runs (22 atoms, spin-polarised): 24 s (36 k-points) and 78 s (128 k-points) on 4 vCPUs (Intel Xeon 6975P-C).", "PBEsol relaxation (22 atoms, 36 k-points, spin-polarised, 6 steps): 36 s on 4 vCPUs (AMD EPYC 9R45).", "PBEsol single point with band energies (22 atoms, 128 k-points, bands at 74 k-points, spin-polarised): 5 s on one H100 GPU.", "PBEsol single point with band energies (22 atoms, 128 k-points, bands at 10 k-points, spin-polarised): 94 s on 4 vCPUs (Intel Xeon 6975P-C).", "PBEsol DFPT permittivity and Born charges with their ground state (22 atoms, 60 k-points, 160-point k-mesh for the field's response in a reduced basis, spin-polarised): 3.2 min on one H100 GPU.", "phonopy, phonon spectrum and thermal properties from given force constants (22 atoms): 8 s on 4 vCPUs (Intel Xeon).", "phonopy, phonon density of states from given force constants (22 atoms): 2 s on 4 vCPUs (Intel Xeon).", "phonopy, phonon dispersion from given force constants (22 atoms): 2 s on 4 vCPUs (Intel Xeon).", "Together these used 44 vCPU-hours and 3.3 min of an H100."]}}